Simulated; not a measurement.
{"formula": "NaF", "space_group": "Fm-3m", "property": "the elastic constants, and the bulk, shear and Young's moduli", "method": {"name": "small strains, starting from the crystal as relaxed in r²SCAN", "program": "VASP 6.6.1", "run_in": "r²SCAN", "as_run": ["VASP strained the relaxed crystal, in r²SCAN."], "in_general": "The cell is strained slightly along each independent direction, its atoms are relaxed, and the elastic constants are read from the stresses, in the ground state's own method and magnetic order. The moduli are Hill's means for a dense polycrystal at 0 K. They say how a perfect crystal gives at first, and nothing of when it yields or breaks. Our DFT code, VASP or ABINIT gives the forces and stresses, and our own scripts fit the constants to them. Outside our DFT code they also relax the atoms, and they correct VASP's stress for its cutoff."}, "notes": ["VASP strained the relaxed crystal, in r²SCAN."], "structure": {"cell": {"a": 4.578}, "sites": [["Na", "4a", 0, 0, 0], ["F", "4b", 0.5, 0.5, 0.5]], "relaxed_in": "r²SCAN", "starting_structure": "a measured one from the Crystallography Open Database"}, "values": {"bulk_modulus_in_GPa": 56, "shear_modulus_in_GPa": 36, "Young's_modulus_in_GPa": 90}, "notes_on_the_results": {"notes": ["Elastic constants in GPa (atoms relaxed under strains of about 1%): C₁₁ = 122, C₁₂ = 22.2, C₄₄ = 29.5.", "A polycrystal, by Hill's mean: bulk modulus 55.6 GPa, shear modulus 36.5 GPa, Young's modulus 89.8 GPa, Poisson's ratio 0.23."]}, "run_times": {"this_calculation": ["The learned potential PET-OMat, finite-difference Hessian to precondition DFT's relaxation, 2 runs (2 atoms): 1 s each on 4 vCPUs (AMD EPYC).", "VASP, r²SCAN relaxation in a fixed cell for the elastic constants, 2 runs (2 atoms, 9×9×9 k-mesh, 1 step): 26 to 32 s each on 4 vCPUs (AMD EPYC).", "Together these used 4.0 vCPU-minutes."]}}